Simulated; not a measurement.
{"formula": "AgIrTeO6", "space_group": "P-31c", "property": "altermagnetism and spin splitting", "method": {"name": "r²SCAN", "program": "dft", "known_error": "Its classing of a given order agreed with a second analysis for all 137 antiferromagnets in our tests, so it is as sure as the calculated order and structure."}, "notes": ["These values belong to the calculated collinear order, which may well not be the real one, and another order would have others.", "The values leave out spin–orbit coupling.", "The remaining notes are on the crystal's structure and ground state.", "The magnetic orders were compared without spin–orbit coupling, which is strong on Ir, and can change which is lowest.", "r²SCAN can choose the wrong magnetic order, or give one to a crystal that really has none."], "caution": "The crystal's structure or ground state is in some doubt; see the notes after the results.", "values": {"is_altermagnet": false, "largest_spin_moment_within_a_sphere_μB": 0.69}, "structure": {"cell": {"a": 5.224, "c": 9.811}, "sites": [["Ag", "2b", 0, 0, 0], ["Ir", "2c", "1/3", "2/3", 0.25], ["Te", "2d", "2/3", "1/3", 0.25], ["O", "12i", -0.0008, 0.3734, 0.1404]], "relaxed_in": "r²SCAN", "starting_structure": "a calculated one from the Alexandria database"}, "ground_state": {"method": "r²SCAN", "program": "dft", "energy_above_hull_meV_per_atom": 22, "magnetic_order": "antiferromagnetic", "kind_of_order_is_decided_in_this_method": false}, "notes_on_the_results": {"notes": ["In the calculated order, spins are parallel out to 5.22 Å, and opposed in all of the Ir–Ir pairs at 5.76 Å and in all at 7.77 Å. The real crystal's pattern can be another.", "It isn't an altermagnet, since an inversion takes one spin's atoms to the other's, which makes the two spins' bands the same at every k-point. None of the orders that were searched is one.", "The remaining notes are on the crystal's structure and ground state.", "The magnetic order is undecided, since the states that were compared may fill their orbitals differently.", "Without a U, the gap in r²SCAN of a compound with moments on an open d shell can be several times too narrow."]}}